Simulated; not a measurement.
{"material": "amorphous SiO₂/largely crystalline HfO₂ with an oxide layer of 50% Dy and 50% In, at 3.6×10¹⁴ cations/cm²", "family": "thinner and thicker dipole layers between amorphous silica and largely crystalline hafnia", "design": {"dopant": "Dy", "codopant": "In", "share": 50, "cations": 4}, "added_cations_1e14_per_cm2": {"Dy": 1.81, "In": 1.81}, "method": "Learned potentials made this structure. NEP89 quenched the two films, and PET-MAD relaxed them, and then, with every mass set to 25 u, melted the middle of the stack at 5000 K, held it at 3200 K for 4.5 ps, cooled it to 1400 K in 9 ps and then to 100 K, and relaxed it. r²SCAN in our DFT code at 500 eV (PAW, Γ point, dipole correction) then relaxed it for up to 12 steps, towards 0.12 eV/Å. Atoms tagged 0 stayed where the potentials put them, and those tagged 2 moved as one body. The undoped stacks' and crystalline oxides' values were calculated beforehand in our DFT code, with the same PAW files. A threshold shift is the vacuum step of a blank, which is the same stack with a layer of HfO₂, less this stack's. The learned potential is poor for open 4f shells, so it melted Y in place of Dy, and only the DFT relaxation tells the two apart. There Dy is trivalent, with its 4f electrons held in the core, so their levels are left out of the gap. The blank's layer has as many cations as this one. What HSE06 adds to the blank is taken from a blank with eight. No cell was tested for whether bonds still join the silica to the hafnia.", "check_against_measurements": "At this dose the method failed its check. With La, Al and Y, mean shifts from the blank were 0.165 V off, where predicting no shift gives 0.166, though the three came out in the measured order. From the stack with no layer, which wasn't the check's zero, they were 0.05 V off. The measured values were interpolated or scaled from other doses, and the other elements and quantities are unchecked at this one. Measured with Dy alone, in other stacks: about −0.25 V from a 1 nm cap, of which an unknown share reached the interface (Van Elshocht et al., Journal of Vacuum Science and Technology B 27, 209, 2009). No measured shift was compared for In.", "limits": "There is no silicon channel, gate metal or fixed charge, and the layer was put at the interface by hand. The potentials have no explicit long-range electrostatics. PET-MAD's energies favour large dipoles more than r²SCAN's do, so it probably exaggerates differences between layers. The slab's free faces can set its gap. The melt's height is fixed by an assumed volume for each oxide, which the added thickness mostly repeats.", "note": "This is one small glass. Its step scatters from glass to glass by 0.6 to 1.2 V, depending on the layer, so only the mean of many is a prediction. A state's shares are as our DFT code divides it among the atoms, and another division would give other shares.", "caution": "Some of these results are doubtful; see the notes after them.", "zero_of_the_shifts": "The blank only adds HfO₂ to HfO₂, which should shift nothing, yet its vacuum step lies 0.21 ± 0.05 V from that of the stack with no layer, for an unknown cause. So the zero of these shifts is unsure by about that much, and those from the blank were mostly more negative than the measured ones. This layer's mean shift is negative from the blank and positive from the stack with no layer, so the calculation doesn't show which way it moves a threshold.", "threshold_shift_of_all_cells_V": {"mean": -0.118, "standard_error": 0.064, "cells": 128, "mean_from_the_stack_with_no_layer": 0.095}, "r2SCAN": {"vacuum_step_hafnia_less_silica_eV": -1.468, "slab_gap_eV": 3.996, "highest_filled_state_shares": {"O": 0.94, "Si": 0.0, "Hf": 0.05, "In": 0.0, "Dy": 0.01}, "lowest_empty_state_shares": {"O": 0.55, "Si": 0.02, "Hf": 0.15, "In": 0.25, "Dy": 0.02}, "threshold_shift_V": 0.481, "largest_force_left_eV_per_angstrom": 0.073, "dopants": {"Dy": {"effective_coordination_number": 4.42, "oxygen_bond_angstrom": 2.248, "share_of_its_oxygens_on_Si": 0.11, "share_of_its_oxygens_on_Hf": 0.89}, "In": {"effective_coordination_number": 4.55, "oxygen_bond_angstrom": 2.116, "share_of_its_oxygens_on_Si": 0.3, "share_of_its_oxygens_on_Hf": 0.8}}, "Si_O_Si_bridges": 44, "oxygens_on_one_Si": 8, "O_O_bonds": 0}, "structure_from_the_learned_potentials": {"cell_angstrom": [10.5, 10.5, 28.0], "elements": "O O O O O O Si O O O O Si O Si O O O O O O Si Si O O O Si O O Si Si O O Si O O O Si Si O O O Si O Si O Si O O O O O Si Si Si O O Si Si O Si O Si O Si O O O Si O O O Si O O O Hf O O O Hf Hf Hf O O O Hf Hf O O O O O O O O O O O Hf O O Hf O Hf O Hf O O Hf Hf O O Hf O O Hf Hf Hf O O O O O Hf Hf Hf O O O O O O Hf O O O Hf Hf O O Hf Hf O O O O In Dy O O In O O Dy", "tags": "1000110101101101010001000110101111010011010010111001100011011011001000101211222212112122121222211111122121122121211221122221211112122112111222121111111111", "positions_angstrom": [[9.99, 9.129, 12.747], [0.661, 9.747, 8.234], [6.392, 0.08, 5.969], [7.056, 6.276, 7.859], [9.814, 3.48, 10.895], [7.034, 4.199, 9.931], [3.548, 4.322, 8.48], [0.567, 1.544, 12.237], [1.014, 5.761, 5.611], [5.543, 7.142, 16.6], [1.685, 7.816, 12.407], [2.032, 4.522, 5.91], [1.381, 9.772, 10.826], [6.705, 9.164, 9.957], [0.21, 8.219, 6.116], [8.372, 2.079, 9.523], [8.786, 9.761, 6.958], [3.464, 5.255, 9.793], [6.623, 9.384, 8.383], [3.448, 2.837, 9.128], [7.683, 5.137, 8.789], [7.106, 9.945, 12.1], [4.848, 4.446, 7.511], [6.923, 8.059, 6.033], [3.56, 4.6, 5.258], [10.279, 6.46, 9.615], [4.357, 7.659, 12.028], [0.083, 6.417, 8.022], [1.466, 0.037, 9.428], [8.781, 2.547, 7.983], [6.339, 7.61, 10.341], [2.833, 5.546, 12.338], [1.103, 1.398, 13.742], [2.447, 0.544, 13.923], [0.452, 0.403, 5.855], [1.928, 3.447, 11.174], [10.4, 6.648, 6.412], [6.131, 1.59, 6.536], [0.963, 5.662, 10.353], [3.375, 7.233, 14.382], [1.228, 3.154, 5.461], [2.298, 4.985, 10.922], [7.602, 1.926, 7.095], [0.953, 1.858, 6.422], [10.282, 7.853, 10.429], [5.069, 4.354, 5.904], [8.78, 5.916, 9.745], [5.825, 10.107, 11.03], [7.609, 3.282, 12.232], [2.431, 1.623, 7.031], [10.278, 2.245, 7.476], [0.627, 2.515, 10.969], [8.175, 3.238, 10.723], [3.51, 1.493, 8.223], [5.62, 2.829, 5.584], [5.017, 1.381, 7.69], [3.057, 7.085, 12.789], [5.924, 7.263, 11.878], [8.871, 6.285, 5.926], [0.55, 8.639, 11.606], [0.858, 1.525, 9.697], [7.275, 6.494, 6.267], [6.754, 8.423, 12.822], [10.031, 9.538, 14.332], [2.263, 4.556, 7.522], [8.531, 4.134, 7.851], [8.083, 9.562, 10.805], [10.399, 9.663, 6.788], [6.222, 5.468, 5.512], [3.064, 0.186, 9.033], [10.355, 0.616, 14.483], [7.186, 9.444, 6.848], [8.948, 1.631, 16.55], [4.045, 10.214, 22.73], [3.917, 6.599, 19.088], [9.304, 2.087, 18.488], [9.282, 2.567, 20.728], [7.541, 7.774, 22.684], [7.547, 10.216, 22.733], [5.792, 3.815, 22.312], [5.857, 0.271, 18.563], [7.544, 1.156, 21.207], [6.381, 2.531, 14.705], [7.623, 1.186, 19.124], [4.043, 2.521, 22.679], [7.352, 0.832, 15.26], [4.048, 6.401, 21.206], [9.294, 0.037, 20.919], [0.72, 8.696, 15.012], [4.042, 4.964, 22.738], [0.458, 1.059, 19.095], [2.288, 2.561, 20.727], [0.548, 4.96, 22.742], [9.289, 7.815, 20.727], [5.796, 0.038, 20.915], [7.513, 6.539, 19.017], [5.83, 9.849, 15.279], [0.64, 5.186, 16.24], [2.325, 1.291, 18.093], [0.259, 8.71, 18.108], [8.92, 7.055, 16.946], [5.797, 9.066, 22.305], [5.79, 2.564, 20.724], [7.936, 5.199, 16.829], [7.542, 4.965, 22.742], [10.362, 3.379, 15.876], [8.585, 4.07, 15.176], [0.538, 2.518, 22.683], [9.291, 3.815, 22.317], [5.664, 7.508, 18.602], [5.796, 5.285, 20.922], [4.091, 1.241, 19.079], [7.544, 6.404, 21.212], [7.204, 9.112, 18.368], [3.58, 4.427, 16.93], [2.298, 9.063, 22.305], [0.548, 6.398, 21.21], [6.906, 4.408, 13.777], [4.548, 9.156, 18.484], [2.304, 7.81, 20.72], [7.537, 2.522, 22.685], [4.051, 7.771, 22.678], [9.296, 5.288, 20.93], [5.041, 3.053, 16.22], [4.044, 1.152, 21.205], [2.236, 8.204, 18.61], [2.479, 7.039, 16.989], [6.097, 1.318, 16.919], [1.092, 2.864, 17.504], [0.553, 7.769, 22.677], [5.002, 4.62, 14.743], [2.296, 5.283, 20.92], [9.295, 9.067, 22.31], [1.084, 2.848, 14.46], [2.358, 9.947, 17.404], [0.546, 10.21, 22.736], [8.943, 8.102, 18.66], [4.073, 6.043, 15.845], [7.375, 6.112, 14.944], [2.292, 0.035, 20.916], [0.543, 1.15, 21.209], [2.294, 3.814, 22.312], [6.285, 4.256, 17.217], [5.797, 7.813, 20.72], [3.485, 1.64, 16.41], [8.58, 9.402, 15.107], [0.414, 7.229, 16.302], [1.853, 4.89, 18.166], [0.789, 6.52, 19.107], [7.463, 0.481, 13.228], [6.911, 8.084, 14.993], [9.204, 3.998, 17.855], [6.3, 5.831, 12.45], [3.503, 10.115, 15.454]]}, "structure_after_r2SCAN": {"cell_angstrom": [10.5, 10.5, 28.0], "elements": "O O O O O O Si O O O O Si O Si O O O O O O Si Si O O O Si O O Si Si O O Si O O O Si Si O O O Si O Si O Si O O O O O Si Si Si O O Si Si O Si O Si O Si O O O Si O O O Si O O O Hf O O O Hf Hf Hf O O O Hf Hf O O O O O O O O O O O Hf O O Hf O Hf O Hf O O Hf Hf O O Hf O O Hf Hf Hf O O O O O Hf Hf Hf O O O O O O Hf O O O Hf Hf O O Hf Hf O O O O In Dy O O In O O Dy", "tags": "1000110101101101010001000110101111010011010010111001100011011011001000101211222212112122121222211111122121122121211221122221211112122112111222121111111111", "positions_angstrom": [[9.958, 9.091, 12.7], [0.661, 9.747, 8.234], [6.392, 0.08, 5.969], [7.056, 6.276, 7.859], [9.75, 3.415, 10.941], [7.033, 4.172, 9.91], [3.548, 4.322, 8.48], [0.469, 1.437, 12.236], [1.014, 5.761, 5.611], [5.392, 6.73, 16.505], [1.653, 7.789, 12.388], [2.032, 4.522, 5.91], [1.391, 9.747, 10.815], [6.632, 9.022, 9.925], [0.21, 8.219, 6.116], [8.367, 2.03, 9.494], [8.786, 9.761, 6.958], [3.42, 5.22, 9.822], [6.623, 9.384, 8.383], [3.448, 2.837, 9.128], [7.683, 5.137, 8.789], [7.005, 9.735, 12.072], [4.848, 4.446, 7.511], [6.923, 8.059, 6.033], [3.56, 4.6, 5.258], [10.27, 6.432, 9.608], [4.286, 7.521, 11.927], [0.083, 6.417, 8.022], [1.467, 0.028, 9.425], [8.781, 2.547, 7.983], [6.258, 7.454, 10.253], [2.721, 5.475, 12.369], [1.074, 1.223, 13.71], [2.377, 0.3, 13.819], [0.452, 0.403, 5.855], [1.872, 3.373, 11.208], [10.4, 6.648, 6.412], [6.131, 1.59, 6.536], [0.907, 5.578, 10.348], [3.345, 7.2, 14.338], [1.228, 3.154, 5.461], [2.239, 4.907, 10.93], [7.602, 1.926, 7.095], [0.953, 1.858, 6.422], [10.3, 7.832, 10.394], [5.069, 4.354, 5.904], [8.765, 5.912, 9.753], [5.732, 9.921, 11.008], [7.478, 3.059, 12.155], [2.431, 1.623, 7.031], [10.278, 2.245, 7.476], [0.564, 2.447, 10.996], [8.125, 3.156, 10.692], [3.51, 1.493, 8.223], [5.62, 2.829, 5.584], [5.017, 1.381, 7.69], [3.001, 7.022, 12.748], [5.838, 7.066, 11.786], [8.871, 6.285, 5.926], [0.539, 8.623, 11.575], [0.828, 1.498, 9.701], [7.275, 6.494, 6.267], [6.678, 8.193, 12.761], [9.952, 9.388, 14.307], [2.263, 4.556, 7.522], [8.531, 4.134, 7.851], [8.001, 9.388, 10.791], [10.399, 9.663, 6.788], [6.222, 5.468, 5.512], [3.064, 0.186, 9.033], [10.346, 0.452, 14.521], [7.186, 9.444, 6.848], [8.716, 1.32, 16.447], [3.831, 9.828, 22.596], [3.704, 6.231, 18.955], [9.103, 1.763, 18.383], [9.067, 2.181, 20.595], [7.327, 7.388, 22.551], [7.333, 9.83, 22.599], [5.578, 3.429, 22.179], [5.643, -0.075, 18.425], [7.33, 0.77, 21.074], [6.143, 2.246, 14.594], [7.414, 0.828, 18.993], [3.828, 2.135, 22.546], [7.136, 0.572, 15.205], [3.833, 6.015, 21.073], [9.08, -0.349, 20.785], [0.599, 8.464, 14.966], [3.827, 4.578, 22.604], [0.237, 0.684, 18.973], [2.073, 2.175, 20.593], [0.333, 4.575, 22.608], [9.075, 7.429, 20.593], [5.582, -0.348, 20.781], [7.321, 6.167, 18.87], [5.689, 9.508, 15.268], [0.362, 4.874, 16.168], [2.107, 0.932, 17.97], [0.049, 8.343, 17.991], [8.668, 6.787, 16.779], [5.582, 8.68, 22.171], [5.576, 2.178, 20.59], [7.712, 4.882, 16.74], [7.328, 4.58, 22.608], [10.15, 3.041, 15.758], [8.375, 3.74, 15.077], [0.323, 2.133, 22.549], [9.077, 3.43, 22.183], [5.455, 7.151, 18.482], [5.582, 4.899, 20.789], [3.867, 0.852, 18.961], [7.33, 6.018, 21.078], [6.987, 8.758, 18.277], [3.356, 4.128, 16.755], [2.084, 8.677, 22.171], [0.334, 6.012, 21.076], [6.703, 4.145, 13.68], [4.341, 8.783, 18.327], [2.089, 7.424, 20.586], [7.322, 2.137, 22.551], [3.837, 7.386, 22.544], [9.081, 4.903, 20.796], [4.79, 2.748, 16.074], [3.83, 0.766, 21.071], [2.037, 7.834, 18.485], [2.255, 6.683, 16.848], [5.844, 1.034, 16.823], [0.825, 2.527, 17.422], [0.338, 7.383, 22.543], [4.781, 4.355, 14.595], [2.082, 4.897, 20.786], [9.081, 8.682, 22.176], [1.062, 2.665, 14.446], [2.15, 9.586, 17.311], [0.331, 9.824, 22.602], [8.729, 7.757, 18.538], [3.88, 5.758, 15.702], [7.214, 5.811, 14.826], [2.078, -0.351, 20.782], [0.329, 0.765, 21.076], [2.079, 3.429, 22.179], [6.066, 3.912, 17.064], [5.583, 7.428, 20.586], [3.249, 1.289, 16.319], [8.485, 9.198, 15.025], [0.182, 6.929, 16.164], [1.645, 4.547, 18.017], [0.572, 6.158, 18.986], [7.339, 0.269, 13.2], [6.842, 7.801, 14.931], [8.959, 3.666, 17.75], [6.148, 5.617, 12.35], [3.304, 9.716, 15.352]]}, "notes_on_the_results": {"known_limit": "Where our DFT code holds a lanthanide's 4f shell in the core, it uses pslibrary's PAW files with an added f projector. That projector was set by agreement with VASP, so a repeat in VASP isn't wholly independent. "}, "run_times": ["melt and quench of 2 cells with the learned potential PET-MAD, 64 runs (154 atoms): 1,740 to 5,097 s each on 4 vCPUs (AMD EPYC, Intel Xeon).", "r²SCAN relaxation in our DFT code, 128 runs (154 atoms): 79 to 1,364 s each on 16 vCPUs (AMD EPYC, Intel Xeon).", "HSE06 single point in our DFT code, 4 runs (154 atoms): 399 to 471 s each on 16 vCPUs (AMD EPYC)."]}